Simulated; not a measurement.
{"formula": "Li3NpSn2S6", "space_group": "C2/m", "property": "magnetic ground state among collinear orders", "method": {"name": "r²SCAN", "program": "dft", "known_error": "On compounds of Ce, Yb and the actinides in our tests, it told rightly whether a magnet has a net moment or is an antiferromagnet in 29 of 41, and gave moments to 30 of 43 that have no magnetic order."}, "notes": ["The moments are spins alone, and a site's is that within a sphere whose radius is about 0.4 of its atom's shortest bond.", "A label such as S1 counts that element's sites, in the structure's order.", "The values with spin–orbit coupling rest on a further run, with no atom moved and the spins started along c. All the others leave it out. A small change in an actinide's spin doesn't show that the coupling matters little.", "A partly filled 5f shell has several states in r²SCAN, and a calculation can end in one that is up to 0.1 eV per atom above the lowest, with another gap and another ranking of the magnetic orders.", "The moments on neptunium are the spins alone, without the orbital moment, which opposes the spin and is usually as large or larger. The real moments on neptunium, and their order, may be quite different, or they may vanish.", "r²SCAN can give a metal moments that are too large, or that the real one lacks, and can choose the wrong order."], "caution": "Some of these results are doubtful; see the notes after them.", "structure": {"cell": {"a": 6.884, "b": 11.843, "c": 6.541, "beta": 110.77}, "sites": [["Li", "2a", 0, 0, 0], ["Li", "4g", 0, 0.3281, 0], ["Np", "2d", 0, 0.5, 0.5], ["Sn", "4h", 0, 0.1656, 0.5], ["S", "4i", 0.2637, 0, 0.7509], ["S", "8j", 0.2466, 0.3385, 0.7535]], "relaxed_in": "r²SCAN", "starting_structure": "a calculated one from the Alexandria database"}, "values": {"magnetic_order": "antiferromagnetic", "kind_of_order_is_decided_in_this_method": false, "net_moment_μB_per_formula_unit": 0.0, "site_moments_μB": {"Np": [2.95, -2.95], "S1": [0.04, -0.04], "S2": [0.04, -0.04]}, "with_spin_orbit": {"sizes_of_spin_moments_μB": {"Np": 2.79}}, "without_it_on_the_same_k_points": {"sizes_of_spin_moments_μB": {"Np": 2.95}}, "list_of_orders": [{"order": "the ground state's order (spins opposed in none of the Np–Np pairs at 6.54 Å, all at 6.85 Å and none at 6.88 Å)", "energy_meV_per_magnetic_atom": -4.1}, {"order": "spins opposed in all of the Np–Np pairs at 6.54 Å, all at 6.85 Å and none at 6.88 Å", "energy_meV_per_magnetic_atom": -3.0}, {"order": "spins opposed in none of the Np–Np pairs at 6.54 Å, half at 6.85 Å and all at 6.88 Å", "energy_meV_per_magnetic_atom": -2.8}, {"order": "spins opposed in all of the Np–Np pairs at 6.54 Å, half at 6.85 Å and all at 6.88 Å", "energy_meV_per_magnetic_atom": -1.5}, {"order": "parallel spins", "energy_meV_per_magnetic_atom": 0}]}, "ground_state": {"method": "r²SCAN", "program": "dft", "energy_above_hull_meV_per_atom": 74}, "notes_on_the_results": {"notes": ["By their coarse meshes of k-points, the list's energies can be several meV off.", "The magnetic order is undecided, since the lowest states are too close to rank with confidence. One of them has a net moment of 2.9 μB per formula unit, and the values are for another. Spins are parallel out to 6.54 Å, and opposed in all of the Np–Np pairs at 6.85 Å and in none at 6.88 Å. The spins form alternating (010) layers, 5.9 Å apart. With its spins parallel, the net moment is 2.86 μB per formula unit, which counts the spin outside the spheres too.", "This is the lowest state found from seven collinear starts. The list's distances and energies, per Np, are from rougher runs with fewer k-points, on the structure relaxed from parallel spins. With the full k-points, and relaxed only where that promised a gain, this state lies 3.8 meV per Np below parallel spins. Relaxing this order promised next to no gain, so its structure is the one to which the parallel start relaxed. The list leaves out further states, from −0.7 up.", "The ground state's Fermi level lies about 0.4 eV below a gap of about 0.3 eV, with 2 holes between them for every 24 atoms. r²SCAN puts the filled 5f levels of neptunium too high and the empty ones too low, which can close a gap."]}}